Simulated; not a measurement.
{"formula": "Hg3AsS4Br", "space_group": "P6_3mc", "property": "spin–orbit splittings at the band edges", "method": {"name": "r²SCAN with spin–orbit coupling", "program": "dft", "known_error": "In our tests on 11 semiconductors with no atom heavier than tellurium, r²SCAN's split-off energies were typically 5% under the measured ones (in Carrier and Wei, arXiv:cond-mat/0403409), while its gaps are usually too narrow, and its spin splittings have had only one test against measurement (Sakano et al., arXiv:1205.3005)."}, "notes": ["The bands, and so the gap, were made self-consistent with spin–orbit coupling, with no atom moved.", "Coordinates of k are in the reciprocal axes of the conventional cell.", "The remaining notes are on the crystal's structure and ground state.", "The gap in r²SCAN is typically 20 to 30% too narrow, by our tests."], "values": {"r²SCAN_gap_without_the_coupling_eV": 1.8, "r²SCAN_gap_with_the_coupling_eV": 1.78, "valence_top_at": "near k = (0.25, 0.17, 0)", "conduction_bottom_at": "near k = (0, 0, 0.17)", "valence_spin_splitting_meV": 37, "conduction_spin_splitting_meV": 0}, "measured": ["Measured: band gap 2.43 eV (optical absorption)."], "structure": {"cell": {"a": 7.505, "c": 9.626}, "sites": [["Hg", "6c", 0.496, 0.504, 0], ["As", "2a", 0, 0, 0.0128], ["S", "2b", "1/3", "2/3", 0.1328], ["S", "6c", 0.1492, 0.8508, 0.3874], ["Br", "2b", "1/3", "2/3", 0.7174]], "relaxed_in": "r²SCAN", "starting_structure": "a measured one from the Crystallography Open Database"}, "ground_state": {"method": "r²SCAN", "program": "dft", "energy_above_hull_meV_per_atom": 8, "magnetic_order": "none"}, "notes_on_the_results": {"notes": ["Without the coupling, neither edge is a threefold level that lies clear of the other bands, so no split-off energy is given.", "Spins at the valence edge: the band's two branches lie 37 meV apart. The edge is a valley away from the k-points at which time reversal makes them meet, so it has no linear coefficient. Of such points the band comes nearest to the edge at M, 25 meV lower, near which its branches part by 2αk, with α of 0.17 eV Å along [2 1 0] and next to nothing across it.", "Spins at the conduction edge: the band's two branches lie within 1 meV of each other. The edge lies 0.109 Å⁻¹ from Γ, where time reversal makes them meet, and 6.9 meV lower than the band there. That is more than the splitting, so the edge has been moved by something else, and no linear coefficient describes it. Close to Γ the band's branches part by 2αk, with α of 0.19 eV Å across [0 0 1] and next to nothing along it, which doesn't count as the edge's."]}, "run_times": {"this_property": ["r²SCAN+SOC single point with band energies (18 atoms, 3×3×3 k-mesh, with a search for the band edges over many further k-points): 77 s on 16 vCPUs (AMD EPYC)."]}}